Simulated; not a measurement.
{"series": "Capture at the (+2/+1) level of defects on a site of Zr in monoclinic ZrO₂", "what_changes": "the atom that is put in", "about": "These values are gathered from the members' own records, and the series may have further members that aren't given here. A pair of members is compared in the methods that have both. The methods disagree on it if two put it in opposite orders, each by more than any stated margin, and it's otherwise too close to tell if one is within that margin. Signs are counted likewise. A percentage is null where the mean size is within the margin. Agreement between methods doesn't show that they're right.", "quantities": [{"quantity": "the level above the valence band, in eV", "methods_and_checks": ["DFT, in supercells of 120 to 224 sites, with the screened hybrid HSE06, r²SCAN with 1/ε∞ of exact exchange (DD-r²SCAN), the middle-range hybrid HISS and plain r²SCAN. Each has its own band edges and its own curves, along the line between the two charges' minima. A small v is a vacancy. HSE06's levels passed their lab check, missing 55 measured ones, mostly in Si, Ge and GaN, by 0.13 eV on average (10% of the gap), while HISS's and r²SCAN's failed it. HSE06's differences within a host missed by 0.14 eV, nearly their own mean size, its only three in oxides were about 0.4 eV too shallow, and no gate oxide or silicon nitride was checked."], "members": [{"member": "Mg_Zr", "note": "Its own record has further notes. The search for starts, in HSE06 or r²SCAN, met a state well under its own lowest Mg_Zr(+2), at this charge or another, in which the host had rearranged further or another defect had formed. That state wasn't taken as a start. The search for starts, in HSE06 or r²SCAN, met a state well under its own lowest Mg_Zr(+1), at this charge or another, in which the host had rearranged further or another defect had formed. That state wasn't taken as a start.", "HSE06": 0.27, "DD-r²SCAN": 0.66, "HISS": 0.76}, {"member": "Ti_Zr", "note": "Its own record has further notes. The search for starts, in HSE06 or r²SCAN, met a state well under its own lowest Ti_Zr(+2), at this charge or another, in which the host had rearranged further or another defect had formed. That state wasn't taken as a start. The search for starts, in HSE06 or r²SCAN, met a state well under its own lowest Ti_Zr(+1), at this charge or another, in which the host had rearranged further or another defect had formed. That state wasn't taken as a start.", "HSE06": 0.27, "DD-r²SCAN": 0.67, "HISS": 0.77}, {"member": "V_Zr", "note": "Its own record has further notes. It's outside the gap in r²SCAN. The search for starts, in HSE06 or r²SCAN, met a state well under its own lowest V_Zr(+2), at this charge or another, in which the host had rearranged further or another defect had formed. That state wasn't taken as a start.", "r²SCAN": -0.17}, {"member": "Cr_Zr", "note": "Its own record has further notes. The search for starts, in HSE06 or r²SCAN, met a state well under its own lowest Cr_Zr(+2), at this charge or another, in which the host had rearranged further or another defect had formed. That state wasn't taken as a start.", "HSE06": 0.47, "DD-r²SCAN": 0.64, "HISS": 0.44, "r²SCAN": 0.28}, {"member": "Mn_Zr", "note": "Its own record has further notes. It's outside the gap in r²SCAN.", "HSE06": 0.42}, {"member": "Fe_Zr", "note": "Its own record has further notes. It's outside the gap in r²SCAN.", "HSE06": 0.41, "DD-r²SCAN": 0.81, "HISS": 0.88, "r²SCAN": -0.16}, {"member": "Co_Zr", "note": "Its own record has further notes. It's outside the gap in r²SCAN. The search for starts, in HSE06 or r²SCAN, met a state well under its own lowest Co_Zr(+2), at this charge or another, in which the host had rearranged further or another defect had formed. That state wasn't taken as a start. The search for starts, in HSE06 or r²SCAN, met a state well under its own lowest Co_Zr(+1), at this charge or another, in which the host had rearranged further or another defect had formed. That state wasn't taken as a start."}, {"member": "Cu_Zr", "note": "Its own record has further notes. The search for starts, in HSE06 or r²SCAN, met a state well under its own lowest Cu_Zr(+2), at this charge or another, in which the host had rearranged further or another defect had formed. That state wasn't taken as a start. The search for starts, in HSE06 or r²SCAN, met a state well under its own lowest Cu_Zr(+1), at this charge or another, in which the host had rearranged further or another defect had formed. That state wasn't taken as a start.", "HSE06": 0.3, "DD-r²SCAN": 0.7, "HISS": 0.8}, {"member": "Zn_Zr", "note": "+1 is never the stable charge. Its own record has further notes. The search for starts, in HSE06 or r²SCAN, met a state well under its own lowest Zn_Zr(+2), at this charge or another, in which the host had rearranged further or another defect had formed. That state wasn't taken as a start. The search for starts, in HSE06 or r²SCAN, met a state well under its own lowest Zn_Zr(+1), at this charge or another, in which the host had rearranged further or another defect had formed. That state wasn't taken as a start.", "HSE06": 0.66, "DD-r²SCAN": 1.1, "HISS": 1.2, "r²SCAN": 0.03}, {"member": "Ga_Zr", "note": "Its own record has further notes. It's outside the gap in r²SCAN. The search for starts, in HSE06 or r²SCAN, met a state well under its own lowest Ga_Zr(+2), at this charge or another, in which the host had rearranged further or another defect had formed. That state wasn't taken as a start. The search for starts, in HSE06 or r²SCAN, met a state well under its own lowest Ga_Zr(+1), at this charge or another, in which the host had rearranged further or another defect had formed. That state wasn't taken as a start.", "HSE06": 0.3, "DD-r²SCAN": 0.7, "HISS": 0.77, "r²SCAN": -0.28}, {"member": "Mo_Zr", "HSE06": 2.11, "DD-r²SCAN": 2.36, "HISS": 2.3, "r²SCAN": 1.6}, {"member": "Tc_Zr", "HSE06": 1.21, "DD-r²SCAN": 1.39, "HISS": 1.33, "r²SCAN": 0.73}, {"member": "Ru_Zr", "note": "Its own record has further notes.", "HSE06": 0.51, "HISS": 0.58, "r²SCAN": 0.17}, {"member": "Rh_Zr", "note": "Its own record has further notes. The search for starts, in HSE06 or r²SCAN, met a state well under its own lowest Rh_Zr(+2), at this charge or another, in which the host had rearranged further or another defect had formed. That state wasn't taken as a start.", "HSE06": 0.44, "r²SCAN": 0.06}, {"member": "Cd_Zr", "note": "Its own record has further notes. It's outside the gap in r²SCAN.", "HSE06": 0.34, "DD-r²SCAN": 0.77}, {"member": "Ba_Zr", "note": "Its own record has further notes. Its +2 is a form that was reached from a neighbouring charge, 0.19 eV (4% of the gap) under the search's, and other members may have such a form uncounted. It's outside the gap in r²SCAN. The search for starts, in HSE06 or r²SCAN, met a state well under its own lowest Ba_Zr(+2), at this charge or another, in which the host had rearranged further or another defect had formed. That state wasn't taken as a start. The search for starts, in HSE06 or r²SCAN, met a state well under its own lowest Ba_Zr(+1), at this charge or another, in which the host had rearranged further or another defect had formed. That state wasn't taken as a start.", "HSE06": 0.57, "DD-r²SCAN": 0.96, "HISS": 1.05, "r²SCAN": -0.07}, {"member": "La_Zr", "note": "Its own record has further notes. The search for starts, in HSE06 or r²SCAN, met a state well under its own lowest La_Zr(+2), at this charge or another, in which the host had rearranged further or another defect had formed. That state wasn't taken as a start. The search for starts, in HSE06 or r²SCAN, met a state well under its own lowest La_Zr(+1), at this charge or another, in which the host had rearranged further or another defect had formed. That state wasn't taken as a start.", "HSE06": 0.32, "DD-r²SCAN": 0.73, "HISS": 0.85}, {"member": "W_Zr", "HSE06": 2.96, "DD-r²SCAN": 3.23, "HISS": 3.28, "r²SCAN": 2.37}, {"member": "Re_Zr", "DD-r²SCAN": 2.22, "HISS": 2.26, "r²SCAN": 1.46}, {"member": "Os_Zr", "note": "Its own record has further notes.", "HSE06": 1.37, "DD-r²SCAN": 1.59}, {"member": "Ir_Zr", "note": "Its own record has further notes.", "HSE06": 1.1, "DD-r²SCAN": 1.41, "HISS": 1.33, "r²SCAN": 0.64}, {"member": "Pt_Zr", "note": "Its own record has further notes. It's outside the gap in r²SCAN. The search for starts, in HSE06 or r²SCAN, met a state well under its own lowest Pt_Zr(+2), at this charge or another, in which the host had rearranged further or another defect had formed. That state wasn't taken as a start.", "HSE06": 0.27, "DD-r²SCAN": 0.6, "HISS": 0.58}, {"member": "Hg_Zr", "note": "Its own record has further notes. Its +1 is a form that was reached from a neighbouring charge, 0.21 eV (4% of the gap) under the search's, and other members may have such a form uncounted.", "HSE06": 0.63, "HISS": 0.98}]}, {"quantity": "the mean of the two charges' relaxation energies, in eV", "methods_and_checks": ["DFT, in supercells of 120 to 224 sites, with the screened hybrid HSE06, r²SCAN with 1/ε∞ of exact exchange (DD-r²SCAN), the middle-range hybrid HISS and plain r²SCAN. Each has its own band edges and its own curves, along the line between the two charges' minima. A small v is a vacancy. These missed their lab check: 20 in HSE06, mostly in GaN, were too large by 0.17 eV on average (53% of their mean), as an offset and not a factor, though changes within a host were good to 28%."], "members": [{"member": "Mg_Zr", "note": "Its own record has further notes. HSE06's and DD-r²SCAN's rest on an extended curve.", "HSE06": 1.13, "DD-r²SCAN": 1.26, "HISS": 1.27}, {"member": "Ti_Zr", "note": "Its own record has further notes. HSE06's, DD-r²SCAN's and HISS's rest on an extended curve.", "DD-r²SCAN": 1.23, "HISS": 1.41}, {"member": "V_Zr", "note": "Its own record has further notes. HSE06's, DD-r²SCAN's and r²SCAN's rest on an extended curve.", "HSE06": 1.15, "DD-r²SCAN": 1.24, "HISS": 1.36}, {"member": "Cr_Zr", "note": "Its own record has further notes.", "HSE06": 1.21, "DD-r²SCAN": 1.23, "HISS": 1.36, "r²SCAN": 0.96}, {"member": "Mn_Zr", "note": "Its own record has further notes. r²SCAN's rests on an extended curve.", "HSE06": 0.96, "DD-r²SCAN": 1.04, "r²SCAN": 0.65}, {"member": "Fe_Zr", "note": "Its own record has further notes. HSE06's, DD-r²SCAN's and r²SCAN's rest on an extended curve.", "HSE06": 1.11, "DD-r²SCAN": 1.21}, {"member": "Co_Zr", "note": "Its own record has further notes. HSE06's, DD-r²SCAN's and r²SCAN's rest on an extended curve. In DD-r²SCAN Co_Zr(+1) changes its electronic state on the way to the conduction band, probably as its remaining hole hops to the carrier's atom.", "HSE06": 1.11, "DD-r²SCAN": 1.2}, {"member": "Cu_Zr", "note": "Its own record has further notes. HSE06's, DD-r²SCAN's and HISS's rest on an extended curve.", "HSE06": 1.13, "DD-r²SCAN": 1.26, "HISS": 1.4}, {"member": "Zn_Zr", "note": "+1 is never the stable charge. Its own record has further notes. HSE06's, DD-r²SCAN's and r²SCAN's rest on an extended curve.", "HSE06": 1.27, "DD-r²SCAN": 1.39, "HISS": 1.55, "r²SCAN": 0.85}, {"member": "Ga_Zr", "note": "Its own record has further notes. HSE06's, DD-r²SCAN's and r²SCAN's rest on an extended curve.", "HSE06": 1.07, "DD-r²SCAN": 1.2, "r²SCAN": 0.61}, {"member": "Mo_Zr", "DD-r²SCAN": 0.97, "HISS": 1.04, "r²SCAN": 0.82}, {"member": "Tc_Zr", "HSE06": 0.98, "DD-r²SCAN": 1.0, "HISS": 1.09}, {"member": "Ru_Zr", "note": "Its own record has further notes. HSE06's, DD-r²SCAN's and r²SCAN's rest on an extended curve.", "HSE06": 1.31, "HISS": 1.37, "r²SCAN": 1.2}, {"member": "Rh_Zr", "note": "Its own record has further notes. HSE06's and r²SCAN's rest on an extended curve.", "HSE06": 1.06, "DD-r²SCAN": 1.07, "HISS": 1.2, "r²SCAN": 0.6}, {"member": "Cd_Zr", "note": "Its own record has further notes. HSE06's, DD-r²SCAN's and r²SCAN's rest on an extended curve.", "HSE06": 1.12}, {"member": "Ba_Zr", "note": "Its own record has further notes. Its +2 is a form that was reached from a neighbouring charge, 0.19 eV (4% of the gap) under the search's, and other members may have such a form uncounted. HSE06's, DD-r²SCAN's, HISS's and r²SCAN's rest on an extended curve.", "HSE06": 1.33, "DD-r²SCAN": 1.35, "HISS": 1.48}, {"member": "La_Zr", "note": "Its own record has further notes. HSE06's, DD-r²SCAN's and HISS's rest on an extended curve.", "HSE06": 1.17, "DD-r²SCAN": 1.23, "HISS": 1.43}, {"member": "W_Zr", "HISS": 1.0, "r²SCAN": 0.81}, {"member": "Re_Zr", "HSE06": 0.99, "DD-r²SCAN": 1.01, "HISS": 1.08}, {"member": "Os_Zr", "note": "Its own record has further notes.", "HSE06": 1.48, "DD-r²SCAN": 1.52, "HISS": 1.65, "r²SCAN": 1.31}, {"member": "Ir_Zr", "note": "Its own record has further notes.", "HSE06": 0.85, "HISS": 0.92, "r²SCAN": 0.71}, {"member": "Pt_Zr", "note": "Its own record has further notes. HSE06's and r²SCAN's rest on an extended curve.", "HSE06": 0.77, "DD-r²SCAN": 0.8}, {"member": "Hg_Zr", "note": "Its own record has further notes. Its +1 is a form that was reached from a neighbouring charge, 0.21 eV (4% of the gap) under the search's, and other members may have such a form uncounted.", "HSE06": 1.04, "DD-r²SCAN": 1.08, "HISS": 1.23, "r²SCAN": 0.78}]}, {"quantity": "the classical barrier to capturing an electron, in eV, where the level is in the gap and the curves give one under 2.5", "methods_and_checks": ["DFT, in supercells of 120 to 224 sites, with the screened hybrid HSE06, r²SCAN with 1/ε∞ of exact exchange (DD-r²SCAN), the middle-range hybrid HISS and plain r²SCAN. Each has its own band edges and its own curves, along the line between the two charges' minima. A small v is a vacancy. These missed their lab check: half of 16 in HSE06 were 0.12 to 2.3 eV where the measured activation energy is under 0.09, so a high one doesn't show that the real capture is slow."], "members": [{"member": "Mg_Zr", "note": "Its own record has further notes. HSE06's is over 2.5."}, {"member": "Ti_Zr", "note": "Its own record has further notes. HSE06's rests on an extended curve."}, {"member": "V_Zr", "note": "Its own record has further notes. HSE06's is over 2.5."}, {"member": "Cr_Zr", "note": "Its own record has further notes. HSE06's is over 2.5."}, {"member": "Mn_Zr", "note": "Its own record has further notes. HSE06's is not found, as the level stops moving."}, {"member": "Fe_Zr", "note": "Its own record has further notes. HSE06's is over 2.5."}, {"member": "Co_Zr", "note": "Its own record has further notes. HSE06's is over 2.5."}, {"member": "Cu_Zr", "note": "Its own record has further notes. HSE06's is over 2.5."}, {"member": "Zn_Zr", "note": "+1 is never the stable charge. Its own record has further notes. HSE06's is over 2.5."}, {"member": "Ga_Zr", "note": "Its own record has further notes. HSE06's is over 2.5."}, {"member": "Mo_Zr"}, {"member": "Tc_Zr", "note": "HSE06's rests on an extended curve."}, {"member": "Ru_Zr", "note": "Its own record has further notes. HSE06's is over 2.5."}, {"member": "Rh_Zr", "note": "Its own record has further notes. HSE06's is over 2.5."}, {"member": "Cd_Zr", "note": "Its own record has further notes. HSE06's is over 2.5."}, {"member": "Ba_Zr", "note": "Its own record has further notes. Its +2 is a form that was reached from a neighbouring charge, 0.19 eV (4% of the gap) under the search's, and other members may have such a form uncounted. HSE06's, DD-r²SCAN's and HISS's rest on an extended curve."}, {"member": "La_Zr", "note": "Its own record has further notes. HSE06's is over 2.5."}, {"member": "W_Zr", "note": "r²SCAN's rests on an extended curve."}, {"member": "Re_Zr"}, {"member": "Os_Zr", "note": "Its own record has further notes. HSE06's, DD-r²SCAN's, HISS's and r²SCAN's rest on an extended curve."}, {"member": "Ir_Zr", "note": "Its own record has further notes. HSE06's is over 2.5."}, {"member": "Pt_Zr", "note": "Its own record has further notes. HSE06's is over 2.5."}, {"member": "Hg_Zr", "note": "Its own record has further notes. Its +1 is a form that was reached from a neighbouring charge, 0.21 eV (4% of the gap) under the search's, and other members may have such a form uncounted. HSE06's is over 2.5. r²SCAN's rests on an extended curve."}]}, {"quantity": "the classical barrier to capturing a hole, in eV, where the level is in the gap and the curves give one under 2.5", "methods_and_checks": ["DFT, in supercells of 120 to 224 sites, with the screened hybrid HSE06, r²SCAN with 1/ε∞ of exact exchange (DD-r²SCAN), the middle-range hybrid HISS and plain r²SCAN. Each has its own band edges and its own curves, along the line between the two charges' minima. A small v is a vacancy. These missed their lab check: half of 16 in HSE06 were 0.12 to 2.3 eV where the measured activation energy is under 0.09, so a high one doesn't show that the real capture is slow."], "members": [{"member": "Mg_Zr", "note": "Its own record has further notes. HSE06's, DD-r²SCAN's and HISS's rest on an extended curve.", "DD-r²SCAN": 0.06, "HISS": 0.07}, {"member": "Ti_Zr", "note": "Its own record has further notes. HSE06's, DD-r²SCAN's and HISS's rest on an extended curve.", "DD-r²SCAN": 0.06, "HISS": 0.07}, {"member": "V_Zr", "note": "Its own record has further notes. DD-r²SCAN's rests on an extended curve.", "DD-r²SCAN": 0.03, "HISS": 0.04}, {"member": "Cr_Zr", "note": "Its own record has further notes.", "DD-r²SCAN": 0.08}, {"member": "Mn_Zr", "note": "Its own record has further notes.", "HSE06": 0.08, "DD-r²SCAN": 0.0}, {"member": "Fe_Zr", "note": "Its own record has further notes. DD-r²SCAN's rests on an extended curve.", "DD-r²SCAN": 0.03, "HISS": 0.04}, {"member": "Co_Zr", "note": "Its own record has further notes. DD-r²SCAN's rests on an extended curve.", "DD-r²SCAN": 0.02}, {"member": "Cu_Zr", "note": "Its own record has further notes. HSE06's, DD-r²SCAN's and HISS's rest on an extended curve.", "DD-r²SCAN": 0.05, "HISS": 0.06}, {"member": "Zn_Zr", "note": "+1 is never the stable charge. Its own record has further notes. HSE06's, DD-r²SCAN's and r²SCAN's rest on an extended curve.", "HSE06": 0.07, "DD-r²SCAN": 0.01, "HISS": 0.02}, {"member": "Ga_Zr", "note": "Its own record has further notes. DD-r²SCAN's rests on an extended curve.", "DD-r²SCAN": 0.05, "HISS": 0.06}, {"member": "Mo_Zr"}, {"member": "Tc_Zr", "HSE06": 0.02, "DD-r²SCAN": 0.06, "HISS": 0.02, "r²SCAN": 0.0}, {"member": "Ru_Zr", "note": "Its own record has further notes. DD-r²SCAN's and r²SCAN's rest on an extended curve.", "DD-r²SCAN": 0.06, "HISS": 0.09}, {"member": "Rh_Zr", "note": "Its own record has further notes. DD-r²SCAN's rests on an extended curve.", "HSE06": 0.09, "DD-r²SCAN": 0.02, "HISS": 0.03}, {"member": "Cd_Zr", "note": "Its own record has further notes. HSE06's, DD-r²SCAN's and HISS's rest on an extended curve.", "DD-r²SCAN": 0.03, "HISS": 0.04}, {"member": "Ba_Zr", "note": "Its own record has further notes. Its +2 is a form that was reached from a neighbouring charge, 0.19 eV (4% of the gap) under the search's, and other members may have such a form uncounted. HSE06's, DD-r²SCAN's and HISS's rest on an extended curve.", "DD-r²SCAN": 0.02, "HISS": 0.02}, {"member": "La_Zr", "note": "Its own record has further notes. HSE06's, DD-r²SCAN's and HISS's rest on an extended curve.", "DD-r²SCAN": 0.04, "HISS": 0.06}, {"member": "W_Zr"}, {"member": "Re_Zr", "note": "HSE06's, DD-r²SCAN's and HISS's rest on an extended curve."}, {"member": "Os_Zr", "note": "Its own record has further notes. HSE06's, DD-r²SCAN's, HISS's and r²SCAN's rest on an extended curve.", "HSE06": 0.0, "DD-r²SCAN": 0.02, "HISS": 0.0, "r²SCAN": 0.02}, {"member": "Ir_Zr", "note": "Its own record has further notes.", "HSE06": 0.03, "HISS": 0.06, "r²SCAN": 0.0}, {"member": "Pt_Zr", "note": "Its own record has further notes. DD-r²SCAN's rests on an extended curve.", "HSE06": 0.08, "DD-r²SCAN": 0.01, "HISS": 0.03}, {"member": "Hg_Zr", "note": "Its own record has further notes. Its +1 is a form that was reached from a neighbouring charge, 0.21 eV (4% of the gap) under the search's, and other members may have such a form uncounted.", "HSE06": 0.03, "DD-r²SCAN": 0.0, "HISS": 0.01}]}]}